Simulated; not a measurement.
{"formula": "MgHgS2", "space_group": "Cm", "property": "relaxed structure and formation energy", "method": {"name": "r²SCAN", "program": "dft", "known_error": "On compounds other than oxides and halides in our tests, it missed measured formation enthalpies by 0.06 eV per atom and volumes by 1.6% on average. Its competing phases and elements may have used any of our builds. Put on one zero, their energies agreed within 0.13 meV per atom in nine of ten, but about one magnetic run in fifty ended in another state."}, "notes": ["A learned potential took the relaxation's first steps, and DFT finished it. No distortion of lower symmetry was looked for, except any that an order of spins or orbitals brings, so the crystal may be unstable against one.", "The values with spin–orbit coupling rest on a further run, with no atom moved. All the others leave it out.", "The hull is built from a list of measured and predicted phases of these elements, in the same method. Most of those were relaxed by a learned potential and then loosely by DFT, which in a few left the potential's cell as it was.", "A label such as Mg1 counts that element's sites, in the structure's order.", "The formation energy is relative to hcp Mg, solid Hg and orthorhombic S₈.", "The gap in r²SCAN is typically 20 to 30% too narrow, by our tests."], "values": {"formation_energy_eV_per_atom": -0.922, "energy_above_hull_meV_per_atom": 36, "cohesive_energy_eV_per_atom": 2.94, "band_gap_eV": 1.49, "gap_is_direct": true, "least_direct_gap_eV": 1.49, "density_g_per_cm3": 4.95, "volume_Å3_per_atom": 24.24, "magnetic_order": "none", "formation_energy_with_spin_orbit_eV_per_atom": -0.93, "band_gap_with_spin_orbit_eV": 1.48, "least_direct_gap_with_spin_orbit_eV": 1.48, "dimensions_of_bonding": 3, "is_polar": true, "nearest_neighbours_Å": {"Mg–S": 2.44, "Hg–S": 2.56}, "neighbours": {"Mg1 and Mg2": "4 S at 2.44 to 2.46 Å [MgS₄ tetrahedron, angles 107 to 114°]", "Hg1 and Hg2": "4 S at 2.56 to 2.57 Å [HgS₄ tetrahedron]", "S1 and S3": "2 Mg at 2.44 to 2.45 Å and 2 Hg at 2.56 to 2.57 Å", "S2": "1 Mg at 2.45 Å and 3 Hg at 2.56 Å", "S4": "3 Mg (1 at 2.45 and 2 at 2.46 Å) and 1 Hg at 2.56 Å"}, "lowest_mixture_of_other_formulas": [{"formula": "HgS", "space_group": "P3_221", "share_of_atoms": 0.5, "formation_energy_eV_per_atom": -0.24, "structure_is_from": "the Materials Project"}, {"formula": "MgS", "space_group": "Fm-3m", "share_of_atoms": 0.5, "formation_energy_eV_per_atom": -1.677, "structure_is_from": "the Materials Project"}], "energy_above_that_mixture_meV_per_atom": 36}, "structure": {"cell": {"a": 13.597, "b": 4.113, "c": 7.047, "beta": 100.27}, "sites": [["Mg", "2a", 0, 0, 0], ["Mg", "2a", 0.2533, 0, 0.7495], ["Hg", "2a", 0.5029, 0, 0.5053], ["Hg", "2a", 0.7493, 0, 0.2364], ["S", "2a", 0.0709, 0, 0.7035], ["S", "2a", 0.3114, 0, 0.4403], ["S", "2a", 0.5571, 0, 0.1745], ["S", "2a", 0.8171, 0, 0.9194]], "relaxed_in": "r²SCAN", "before_relaxation": {"source": "a calculated one from the Alexandria database", "space_group": "Cm", "cell": {"a": 13.721, "b": 4.148, "c": 7.107, "beta": 100.27}, "sites": [["Mg", "2a", 0, 0, 0], ["Mg", "2a", 0.254, 0, 0.7505], ["Hg", "2a", 0.5036, 0, 0.5064], ["Hg", "2a", 0.7491, 0, 0.2366], ["S", "2a", 0.0719, 0, 0.7054], ["S", "2a", 0.3118, 0, 0.4416], ["S", "2a", 0.5568, 0, 0.1739], ["S", "2a", 0.8175, 0, 0.9195]]}}, "notes_on_the_results": {"notes": ["Through its 4 S, each Mg shares corners with 5 Mg (Mg–S–Mg 112 to 116°) and 7 Hg. Through its 4 S, each Hg shares corners with 7 Mg and 5 Hg (Hg–S–Hg 107 to 109°).", "Another structure of this formula, one from Alexandria in space group Pna2_1, lies 1 meV per atom below the crystal, which counts as a tie, and has nearly the same volume.", "No moments survive from a start with parallel spins.", "The band gap is direct, at Γ."]}, "run_times": {"relaxation_and_ground_state": ["The learned potential PET-MAD, first guess at the structure, which DFT may not use (8 atoms): 16 s on 4 vCPUs (Intel Xeon).", "r²SCAN single point, 3 runs (8 atoms): from 7 s (36 k-points) to 18 s (225 k-points) on 4 vCPUs (AMD EPYC), summing to 41 s.", "r²SCAN relaxation (8 atoms, 60 k-points, 4 steps): 15 s on 4 vCPUs (AMD EPYC).", "r²SCAN single point with band energies, 2 runs (8 atoms, 60 k-points): 10 s (bands at 5 k-points) and 24 s (bands at 108 k-points) on 4 vCPUs (AMD EPYC).", "r²SCAN+SOC single point with band energies (8 atoms, 36 k-points, bands at 10 k-points): 9 s on 16 vCPUs (AMD EPYC).", "Together these used 9.5 vCPU-minutes."]}}